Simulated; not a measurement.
{"formula": "HfZrTiNi3PdAs4", "space_group": "Pm", "property": "electric field gradients and quadrupole couplings", "method": {"name": "r²SCAN", "program": "our DFT code", "known_error": "In our tests on 74 crystals, 83 quadrupole couplings of various elements lay typically 10% from the measured ones, and within 25% four times in five, though small ones can be far off."}, "notes": ["The gradients are for atoms at rest. Vzz is the tensor's principal value of largest size. A coupling is the size of eQVzz/h, for the isotope's tabulated quadrupole moment Q (Stone, IAEA, INDC(NDS)-0833, 2021). A site's number counts its element's sites in the structure's order.", "Spin–orbit coupling is left out, which can move the gradients at and beside Hf. In our tests it moved some heavy elements' by next to nothing, and Bi's in Bi₂Se₃ by over half."], "caution": "Some of these results are doubtful; see the notes after them.", "structure": {"cell": {"a": 6.324, "b": 3.774, "c": 7.366, "beta": 91}, "sites": [["Hf", "1a", 0, 0, 0], ["Zr", "1b", 0.0696, 0.5, 0.3726], ["Ti", "1a", 0.5008, 0, 0.8731], ["Ni", "1a", 0.3855, 0, 0.2482], ["Ni", "1b", 0.177, 0.5, 0.7491], ["Ni", "1b", 0.675, 0.5, 0.1285], ["Pd", "1a", 0.9034, 0, 0.6247], ["As", "1a", 0.315, 0, 0.5697], ["As", "1a", 0.7569, 0, 0.3048], ["As", "1b", 0.3026, 0.5, 0.0589], ["As", "1b", 0.7661, 0.5, 0.814]], "relaxed_in": "r²SCAN", "starting_structure": "a calculated one from the Open Quantum Materials Database"}, "values": {"sites": {"Hf": {"Vzz_1e21_V_per_m2": -9.01, "asymmetry": 0.25, "isotope": "177Hf", "quadrupole_coupling_size_MHz": 734, "highest_NQR_line_MHz": 156}, "Zr": {"Vzz_1e21_V_per_m2": 5.32, "asymmetry": 0.97, "isotope": "91Zr", "quadrupole_coupling_size_MHz": 22.6, "highest_NQR_line_MHz": 6.02}, "Ti": {"Vzz_1e21_V_per_m2": -1.34, "asymmetry": 0.82, "isotope": "49Ti", "quadrupole_coupling_size_MHz": 8.0, "highest_NQR_line_MHz": 1.59}, "Ni1": {"Vzz_1e21_V_per_m2": -0.97, "asymmetry": 0.75, "isotope": "61Ni", "quadrupole_coupling_size_MHz": 3.8, "highest_NQR_line_MHz": 2.07}, "Ni2": {"Vzz_1e21_V_per_m2": 3.73, "asymmetry": 0.55, "isotope": "61Ni", "quadrupole_coupling_size_MHz": 14.6, "highest_NQR_line_MHz": 7.66}, "Ni3": {"Vzz_1e21_V_per_m2": 1.09, "asymmetry": 0.24, "isotope": "61Ni", "quadrupole_coupling_size_MHz": 4.26, "highest_NQR_line_MHz": 2.15}, "Pd": {"Vzz_1e21_V_per_m2": null}, "As1": {"Vzz_1e21_V_per_m2": 15.1, "asymmetry": 0.69, "Vzz_axis": "at 47° to its shortest bond (to Ni)", "isotope": "75As", "quadrupole_coupling_size_MHz": 114, "highest_NQR_line_MHz": 61.1}, "As2": {"Vzz_1e21_V_per_m2": 1.63, "asymmetry": 0.89, "Vzz_axis": "at 63° to its shortest bond (to Ni)", "isotope": "75As", "quadrupole_coupling_size_MHz": 12.3, "highest_NQR_line_MHz": 6.9}, "As3": {"Vzz_1e21_V_per_m2": 3.77, "asymmetry": 0.66, "Vzz_axis": "towards a neighbouring Ni", "isotope": "75As", "quadrupole_coupling_size_MHz": 28.3, "highest_NQR_line_MHz": 15.1}, "As4": {"Vzz_1e21_V_per_m2": 10.8, "asymmetry": 0.0, "Vzz_axis": "at 13° to its shortest bond (to Ni)", "isotope": "75As", "quadrupole_coupling_size_MHz": 81.4, "highest_NQR_line_MHz": 40.7}}}, "ground_state": {"method": "r²SCAN", "program": "our DFT code", "energy_above_hull_meV_per_atom": 31, "magnetic_order": "none"}, "notes_on_the_results": {"notes": ["In 10²¹ V/m², Vzz comes out as −3.7 (asymmetry 0.09) at Pd. That isn't given as a value, since it's what is left of large parts that cancel, on which our codes have disagreed.", "By Löwdin's projections, As1's p orbital along the axis of Vzz holds 1.17 electrons, and the two across it 1.33 each on average; As3's p orbital along the axis of Vzz holds 1.32 electrons, and the two across it 1.32 each on average; As4's p orbital along the axis of Vzz holds 1.23 electrons, and the two across it 1.32 each on average. These counts move charge from anions to cations, so they compare only between sites with like neighbours, and to about 0.03 electron. In our tests an imbalance of under 0.2 electron followed the gradient poorly.", "The gradient at Ni1, Ni2 and Ni3 is less sure than the known error says. In our repeats of gradients over 0.3 × 10²¹ V/m² that passed our other checks, our DFT code's and VASP's sizes differed by over a quarter at 17 of 48 sites of Ni and 12 of 44 of Ir, against 4% of all others.", "At Hf, Zr, Ti, Ni1, Ni2 and Ni3, a coarser mesh of k-points may change the gradient by up to a quarter, or by 0.04 × 10²¹ V/m² where it is small.", "Where the asymmetry is near 1, Vzz's sign and axis say little."]}, "run_times": {"this_property": ["Our DFT code, r²SCAN single point with electric field gradients, 2 runs (11 atoms): 33 s (480 k-points) and 79 s (1,008 k-points) on 16 vCPUs (Intel Xeon).", "Our DFT code, r²SCAN single point (11 atoms, 480 k-points): 53 s on 16 vCPUs (Intel Xeon).", "Together these used 44 vCPU-minutes."]}}